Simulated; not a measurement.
{"material": "Y₃Si₅ on Ga₂AsP(001)", "family": "semiconductors under one contact", "design": {"semiconductor": "Ga2AsP", "face": "(001)", "contact": "Y3Si5"}, "name": "Y₃Si₅ on Ga₂AsP(001)", "semiconductor": "Ga2AsP", "semiconductor_face": "(001)", "contact": "Y3Si5", "contact_structure": "AlB₂ type with ordered vacancies", "contact_space_group": "P-62m", "spin": "none, so any magnetic order is left out", "terminating_element": null, "segregated_element": null, "method": "Periodic cells of alternating semiconductor and contact, each with two interfaces and its own orientation of the contact, which takes the strain. The learned potential PET-MAD chose each cell's endings and arrangement. Our DFT code then relaxed all but the semiconductor's middle in r²SCAN (PAW, 480 eV). A barrier joins r²SCAN's Fermi level to the bulk's HSE06 band edges through the electrostatic potential in that middle, with spin–orbit coupling in the valence edge. It and the interface energy are means of the cell's two interfaces. The interface energy is against the bulk semiconductor and the strained contact, whose strain energy is the learned potential's, at the chemical potentials given, which are in the middle of any range that is left free, and against the pure element for any added atoms. That with no reservoir has each cell at the potentials that favour it least, of those that the two crystals allow with the difference between the two mixed elements held as given. A relaxation has settled once its forces are under 0.12 eV/Å and the next step promises under 0.03 eV, or once they are under 0.35 eV/Å and two steps have gained under 0.03 eV.", "check_against_measurements": {"summary": "The calculated electron barriers were compared with 84 published values, for cleanly laid metals and a few silicides on 16 semiconductors, and their difference between two semiconductors under one contact was 0.42 eV off (root mean square), or 0.38 eV without two partly finished cases. Diamond, SiC, GaN and ZnO were then set aside, as their barriers had been 0.6 to 1.2 eV off in separate checks of changing the contact, and on the other eleven it was 0.30 eV off, against 0.58 eV for predicting none, with barriers that were 0.16 eV too low on average, and nearly 0.4 eV on ZnS, ZnTe and CdTe. The difference between two contacts on one III–V crystal was worse than predicting none, and so was that between two nitrides or other such compounds on Si or Ge. On Ge, counting a later comparison, six of the seven contacts that were calculated under 0.35 eV measure 0.49 to 0.60. The ordered alloys, InAs, GaSb, AlSb, AlP, BP, BAs, BeTe, CdSe, the polar faces of CdS, compound contacts on any of these but Si and Ge, hole barriers, interface energies and the effect of changing the face are unchecked.", "properties": {"electron barrier": {"bar": "missed, with an error in a change of 0.42 eV, against a bar of 0.40 and 1.50 for predicting no change, once two partly finished cases are counted", "least_change_taken_as_resolved": "0.45 eV"}}, "failed": {"a barrier's change between two contacts on one III–V crystal": "an error in a change of 0.22 eV, against a bar of 0.40 and 0.17 for predicting no change", "a barrier's change between two nitrides or other such compounds on Si or Ge": "an error in a change of 0.36 eV, against a bar of 0.40 and 0.26 for predicting no change"}}, "notes": ["arsenic's chemical potential is against its layers as r²SCAN relaxed them, which lie much further apart than in grey arsenic", "every interface is clean and at 0 K; the search lets the outer 3 to 4 Å of each crystal mix, which for a reactive metal can take up most or all of the contact, as that may be only 11 Å thick", "the search is short and can miss the lowest arrangement, and the barriers have no image lowering or band bending", "the k-mesh is shifted to leave out the zone's centre, so states at a band's very edge aren't sampled; a negative barrier means that the Fermi level lies in the band, and its size is rough", "VASP supplied the band edges' small steps from the k-mesh to the true extrema, and the spin–orbit shift", "the two mixed elements' chemical potentials differ as the energies of formation of GaAs and GaP do, or as nearly as the contact allows", "Ga₂AsP is an ordered crystal, which stands for the alloy with equal parts"], "caution": "Some of these results are doubtful; see the notes after them.", "electron_barrier_eV": 0.7, "hole_barrier_eV": 1.11, "hse06_band_gap_eV": 1.81, "interface_energy_J_per_m2": -0.15, "interface_energy_with_no_reservoir_J_per_m2": 0.75, "values_are": "means over the cells", "cells_without_a_result": 0, "barrier_standard_error_eV": 0.15, "barrier_standard_error_is": "from the difference between a cell's two interfaces", "chemical_potentials_against_the_elements_eV": {"Ga": -0.44, "As": -0.44, "P": -0.59, "Y": -0.96, "Si": -0.58}, "cells": [{"contact_face": "(11-20)", "contact_strains_percent": [2.5, -5.6], "area_angstrom2": 92.7, "formula": "As30Ga54P31Si39Y32", "electron_barrier_eV": 0.49, "hole_barrier_eV": 1.32, "interface_energy_J_per_m2": -0.28, "rough_electron_barriers_at_the_semiconductors_upper_and_lower_faces_from_the_field_in_its_middle_eV": [0.56, 0.42], "k_mesh": [4, 2, 1], "largest_force_eV_per_angstrom": 0.108, "relaxation_settled": true, "thickest_mixed_layer_angstrom": 2.4, "contact_atoms": 71, "contact_atoms_over_3.6_angstrom_from_the_semiconductors": 45, "structure_from_the_learned_potential": {"lattice_angstrom": [[0.0, 7.861, 0.0], [-11.791, 0.0, 0.0], [1.906, 2.058, 42.497]], "species": ["Si", "Si", "Si", "Si", "Si", "Si", "P", "Si", "Si", "Si", "Y", "Y", "Y", "Y", "Y", "Y", "P", "P", "P", "P", "P", "P", "Ga", "Ga", "Ga", "Ga", "Ga", "Ga", "As", "As", "As", "As", "As", "As", "Ga", "Ga", "Ga", "Ga", "Ga", "Ga", "P", "P", "P", "P", "P", "P", "Ga", "Ga", "Ga", "Ga", "Ga", "Ga", "As", "As", "As", "As", "As", "As", "Ga", "Ga", "Ga", "Ga", "Ga", "Ga", "P", "P", "P", "P", "P", "P", "Ga", "Ga", "Ga", "Ga", "Ga", "Ga", "As", "As", "As", "As", "As", "As", "Ga", "Ga", "Ga", "Ga", "Ga", "Ga", "P", "P", "P", "P", "P", "P", "Ga", "Ga", "Ga", "Ga", "Ga", "Ga", "As", "As", "As", "As", "As", "As", "Ga", "Ga", "Ga", "Ga", "Ga", "Ga", "P", "P", "P", "P", "P", "P", "Ga", "Ga", "Ga", "Ga", "Ga", "Ga", "Y", "Y", "As", "As", "As", "As", "As", "As", "Y", "Y", "Y", "Y", "Y", "Y", "Si", "Si", "Si", "Si", "Si", "Si", "Si", "Si", "Si", "Si", "Y", "Y", "Y", "Y", "Y", "Y", "Si", "Si", "Si", "Si", "Si", "Si", "Si", "Si", "Si", "Si", "Y", "Y", "Y", "Y", "Y", "Y", "Si", "Si", "Si", "Si", "Si", "Si", "Si", "Si", "Si", "Si", "Y", "Y", "Y", "Y", "Y", "Y"], "cartesian_positions_angstrom": [[-11.779, 7.862, -18.169], [-11.749, 3.932, -16.387], [-7.753, 7.861, -16.04], [-4.051, 7.862, -15.991], [-7.57, 3.93, -16.028], [-4.102, 3.932, -15.973], [-10.044, 7.863, -15.536], [-1.818, 7.861, -15.076], [-9.737, 3.931, -15.114], [-1.902, 3.93, -15.022], [-11.616, 1.907, -14.036], [-11.614, 5.956, -14.035], [-3.898, 1.957, -13.838], [-7.904, 1.921, -13.873], [-3.898, 5.908, -13.838], [-7.902, 5.944, -13.873], [-5.934, 3.932, -12.841], [-5.915, 7.862, -12.801], [-1.94, 0.003, -12.701], [-1.945, 3.933, -12.678], [-9.822, 3.931, -12.613], [-9.769, 7.861, -12.559], [-4.053, 7.859, -11.227], [-4.09, 3.93, -11.226], [-7.769, 3.93, -11.198], [-11.757, 3.928, -11.169], [-7.808, 7.86, -11.14], [-11.69, 7.86, -11.157], [-3.942, 5.893, -9.792], [-3.942, 1.966, -9.793], [-7.836, 5.88, -9.745], [-7.837, 1.978, -9.745], [-0.015, 5.892, -9.749], [-0.015, 1.964, -9.748], [-9.821, 1.968, -8.301], [-9.822, 5.891, -8.302], [-1.98, 5.892, -8.305], [-1.98, 1.965, -8.305], [-5.889, 5.891, -8.284], [-5.889, 1.968, -8.284], [-9.823, 7.859, -6.98], [-9.826, 3.929, -6.974], [-5.89, 7.859, -6.971], [-5.886, 3.928, -6.964], [-1.975, 7.858, -6.982], [-1.974, 3.928, -6.98], [-7.861, 7.862, -5.61], [-7.861, 3.931, -5.61], [-3.93, 7.862, -5.61], [-3.93, 3.931, -5.61], [0.0, 0.0, -5.61], [0.0, 3.931, -5.61], [-7.861, 1.965, -4.171], [-7.861, 5.896, -4.171], [-3.93, 1.965, -4.171], [-3.93, 5.896, -4.171], [-11.791, 1.965, -4.171], [-11.791, 5.896, -4.171], [-9.826, 1.965, -2.731], [-9.826, 5.896, -2.731], [-5.896, 1.965, -2.731], [-5.896, 5.896, -2.731], [-1.965, 1.965, -2.731], [-1.965, 5.896, -2.731], [-9.826, 7.862, -1.39], [-9.826, 3.931, -1.39], [-5.896, 7.862, -1.39], [-5.896, 3.931, -1.39], [-1.965, 7.862, -1.39], [-1.965, 3.931, -1.39], [-7.861, 7.862, -0.048], [-7.861, 3.931, -0.048], [-3.93, 7.862, -0.048], [-3.93, 3.931, -0.048], [0.0, 0.0, -0.048], [0.0, 3.931, -0.048], [-7.861, 1.965, 1.39], [-7.861, 5.896, 1.39], [-3.93, 1.965, 1.39], [-3.93, 5.896, 1.39], [-11.791, 1.965, 1.39], [-11.791, 5.896, 1.39], [-9.826, 1.965, 2.83], [-9.826, 5.896, 2.83], [-5.896, 1.965, 2.83], [-5.896, 5.896, 2.83], [-1.965, 1.965, 2.83], [-1.965, 5.896, 2.83], [-9.826, 7.862, 4.172], [-9.826, 3.931, 4.172], [-5.896, 7.862, 4.172], [-5.896, 3.931, 4.172], [-1.965, 7.862, 4.172], [-1.965, 3.931, 4.172], [-7.861, 7.862, 5.513], [-7.861, 3.931, 5.513], [-3.93, 7.862, 5.513], [-3.93, 3.931, 5.513], [0.0, 0.0, 5.513], [0.0, 3.931, 5.513], [-7.948, 1.965, 6.993], [-7.914, 5.895, 6.944], [-3.971, 1.965, 6.968], [-3.92, 5.897, 6.972], [-11.727, 1.966, 6.981], [-11.686, 5.895, 6.95], [-1.864, 5.907, 8.286], [-1.948, 1.968, 8.29], [-5.958, 5.904, 8.306], [-5.976, 1.969, 8.355], [-9.784, 5.89, 8.508], [-9.842, 1.963, 8.572], [-1.936, 3.939, 9.666], [-1.919, 0.001, 9.685], [-5.999, 7.813, 9.76], [-6.01, 3.991, 9.763], [-9.833, 7.822, 9.936], [-9.833, 3.96, 9.946], [-3.916, 4.711, 10.805], [-3.907, 7.115, 10.819], [-11.833, 4.645, 11.054], [-11.822, 7.116, 11.032], [-7.931, 7.735, 11.386], [-7.938, 4.071, 11.411], [-5.466, 1.978, 11.605], [-1.904, 2.002, 11.795], [-7.894, 1.94, 12.924], [-3.835, 3.759, 12.975], [-3.823, 0.231, 12.98], [-7.823, 5.912, 13.19], [-0.13, 5.985, 13.504], [-0.07, 2.061, 13.891], [-9.89, 0.097, 14.661], [-9.895, 4.031, 14.679], [-5.925, 4.038, 14.903], [-5.938, 0.066, 14.903], [-1.914, 4.022, 15.008], [-1.914, 0.084, 15.029], [-3.96, 5.98, 15.97], [-3.969, 2.049, 15.974], [-7.908, 2.065, 15.938], [-11.734, 5.99, 16.067], [-9.529, 5.993, 16.917], [-10.044, 2.057, 16.99], [-6.053, 5.987, 17.112], [-1.944, 2.057, 17.263], [-5.926, 2.056, 17.261], [-1.979, 5.983, 17.285], [-3.971, 4.039, 18.293], [-3.97, 0.069, 18.292], [-0.038, 4.029, 18.346], [-0.04, 0.083, 18.346], [-7.877, 3.992, 18.316], [-7.876, 0.126, 18.311], [-9.858, 5.987, 19.331], [-9.853, 2.055, 19.382], [-5.774, 5.986, 19.527], [-5.632, 2.054, 19.646], [-2.223, 5.987, 19.646], [-2.296, 2.056, 19.655], [-7.875, 5.99, 20.588], [-7.832, 2.059, 20.568], [-11.842, 5.988, 20.631], [-11.883, 2.058, 20.564], [-9.86, 4.005, 21.733], [-9.861, 0.108, 21.73], [-5.956, 4.046, 21.778], [-5.954, 0.068, 21.779], [-1.941, 4.037, 21.822], [-1.941, 0.078, 21.822], [-3.937, 5.987, 22.693], [-3.957, 2.058, 22.634], [-11.639, 5.985, 23.038], [-11.794, 2.053, 22.917], [-8.043, 5.988, 22.957], [-7.923, 2.054, 22.918], [-1.999, 5.99, 24.103], [-2.039, 2.06, 24.1], [-5.874, 5.989, 24.048], [-5.856, 2.059, 24.059], [-3.954, 4.018, 25.153], [-3.955, 0.101, 25.153], [-0.081, 4.02, 25.228], [-0.082, 0.095, 25.229], [-7.817, 4.053, 25.126], [-7.815, 0.064, 25.129]]}, "structure_relaxed_in_r2scan": {"lattice_angstrom": [[0.0, 7.861, 0.0], [-11.791, 0.0, 0.0], [1.854, 2.063, 42.471]], "species": ["Si", "Si", "Si", "Si", "Si", "Si", "P", "Si", "Si", "Si", "Y", "Y", "Y", "Y", "Y", "Y", "P", "P", "P", "P", "P", "P", "Ga", "Ga", "Ga", "Ga", "Ga", "Ga", "As", "As", "As", "As", "As", "As", "Ga", "Ga", "Ga", "Ga", "Ga", "Ga", "P", "P", "P", "P", "P", "P", "Ga", "Ga", "Ga", "Ga", "Ga", "Ga", "As", "As", "As", "As", "As", "As", "Ga", "Ga", "Ga", "Ga", "Ga", "Ga", "P", "P", "P", "P", "P", "P", "Ga", "Ga", "Ga", "Ga", "Ga", "Ga", "As", "As", "As", "As", "As", "As", "Ga", "Ga", "Ga", "Ga", "Ga", "Ga", "P", "P", "P", "P", "P", "P", "Ga", "Ga", "Ga", "Ga", "Ga", "Ga", "As", "As", "As", "As", "As", "As", "Ga", "Ga", "Ga", "Ga", "Ga", "Ga", "P", "P", "P", "P", "P", "P", "Ga", "Ga", "Ga", "Ga", "Ga", "Ga", "Y", "Y", "As", "As", "As", "As", "As", "As", "Y", "Y", "Y", "Y", "Y", "Y", "Si", "Si", "Si", "Si", "Si", "Si", "Si", "Si", "Si", "Si", "Y", "Y", "Y", "Y", "Y", "Y", "Si", "Si", "Si", "Si", "Si", "Si", "Si", "Si", "Si", "Si", "Y", "Y", "Y", "Y", "Y", "Y", "Si", "Si", "Si", "Si", "Si", "Si", "Si", "Si", "Si", "Si", "Y", "Y", "Y", "Y", "Y", "Y"], "cartesian_positions_angstrom": [[-11.758, 7.864, -18.161], [-11.707, 3.932, -16.377], [-7.788, 7.863, -15.993], [-3.977, 7.863, -15.943], [-7.57, 3.933, -15.981], [-4.049, 3.933, -15.909], [-10.112, 7.863, -15.543], [-1.743, 7.863, -15.055], [-9.745, 3.932, -15.068], [-1.852, 3.931, -14.997], [-11.593, 1.919, -14.042], [-11.593, 5.946, -14.041], [-3.852, 1.953, -13.799], [-7.898, 1.932, -13.822], [-3.852, 5.911, -13.799], [-7.898, 5.932, -13.822], [-5.911, 3.932, -12.804], [-5.91, 7.863, -12.738], [-1.973, 0.001, -12.689], [-2.041, 3.933, -12.667], [-9.757, 3.932, -12.656], [-9.712, 7.863, -12.541], [-4.049, 7.862, -11.202], [-4.1, 3.933, -11.19], [-7.709, 3.932, -11.188], [-11.794, 3.932, -11.276], [-7.771, 7.862, -11.126], [-11.711, 7.863, -11.227], [-3.956, 5.899, -9.749], [-3.955, 1.965, -9.75], [-7.829, 5.88, -9.722], [-7.829, 1.983, -9.722], [-0.019, 5.886, -9.794], [-0.019, 1.977, -9.794], [-9.837, 1.973, -8.328], [-9.838, 5.889, -8.328], [-1.972, 5.895, -8.319], [-1.972, 1.968, -8.319], [-5.89, 5.894, -8.263], [-5.89, 1.968, -8.264], [-9.831, 7.862, -6.979], [-9.832, 3.931, -6.968], [-5.895, 7.862, -6.938], [-5.889, 3.931, -6.935], [-1.967, 7.862, -6.971], [-1.967, 3.931, -6.97], [-7.861, 7.862, -5.61], [-7.861, 3.931, -5.61], [-3.93, 7.862, -5.61], [-3.93, 3.931, -5.61], [0.0, 0.0, -5.61], [0.0, 3.931, -5.61], [-7.861, 1.965, -4.171], [-7.861, 5.896, -4.171], [-3.93, 1.965, -4.171], [-3.93, 5.896, -4.171], [-11.791, 1.965, -4.171], [-11.791, 5.896, -4.171], [-9.826, 1.965, -2.731], [-9.826, 5.896, -2.731], [-5.896, 1.965, -2.731], [-5.896, 5.896, -2.731], [-1.965, 1.965, -2.731], [-1.965, 5.896, -2.731], [-9.826, 7.862, -1.39], [-9.826, 3.931, -1.39], [-5.896, 7.862, -1.39], [-5.896, 3.931, -1.39], [-1.965, 7.862, -1.39], [-1.965, 3.931, -1.39], [-7.861, 7.862, -0.048], [-7.861, 3.931, -0.048], [-3.93, 7.862, -0.048], [-3.93, 3.931, -0.048], [0.0, 0.0, -0.048], [0.0, 3.931, -0.048], [-7.861, 1.965, 1.39], [-7.861, 5.896, 1.39], [-3.93, 1.965, 1.39], [-3.93, 5.896, 1.39], [-11.791, 1.965, 1.39], [-11.791, 5.896, 1.39], [-9.826, 1.965, 2.83], [-9.826, 5.896, 2.83], [-5.896, 1.965, 2.83], [-5.896, 5.896, 2.83], [-1.965, 1.965, 2.83], [-1.965, 5.896, 2.83], [-9.826, 7.862, 4.172], [-9.826, 3.931, 4.172], [-5.896, 7.862, 4.172], [-5.896, 3.931, 4.172], [-1.965, 7.862, 4.172], [-1.965, 3.931, 4.172], [-7.861, 7.862, 5.513], [-7.861, 3.931, 5.513], [-3.93, 7.862, 5.513], [-3.93, 3.931, 5.513], [0.0, 0.0, 5.513], [0.0, 3.931, 5.513], [-7.936, 1.961, 6.959], [-7.893, 5.901, 6.91], [-3.972, 1.956, 6.95], [-3.925, 5.904, 6.958], [-11.74, 1.963, 6.972], [-11.69, 5.899, 6.932], [-1.873, 5.899, 8.296], [-1.964, 1.968, 8.314], [-5.955, 5.9, 8.321], [-5.977, 1.962, 8.359], [-9.758, 5.895, 8.474], [-9.824, 1.97, 8.557], [-1.936, 3.942, 9.613], [-1.896, -0.005, 9.704], [-6.002, 7.817, 9.746], [-6.016, 3.972, 9.736], [-9.831, 7.821, 9.886], [-9.813, 3.978, 9.846], [-3.904, 4.677, 10.757], [-3.9, 7.094, 10.813], [-11.773, 4.309, 11.327], [-11.783, 6.883, 11.005], [-7.962, 7.743, 11.372], [-7.977, 4.037, 11.372], [-5.496, 1.977, 11.608], [-1.834, 2.066, 11.786], [-7.94, 1.936, 12.913], [-3.832, 3.768, 12.959], [-3.812, 0.243, 12.959], [-7.828, 5.891, 13.096], [-0.109, 6.009, 13.746], [-0.102, 2.038, 14.024], [-9.905, 0.119, 14.743], [-9.926, 4.033, 14.75], [-5.903, 4.053, 14.921], [-5.908, 0.079, 14.931], [-1.926, 4.06, 15.029], [-1.933, 0.082, 15.049], [-3.975, 5.994, 16.032], [-3.964, 2.062, 16.019], [-7.882, 2.08, 15.925], [-11.734, 6.018, 16.145], [-9.494, 6.0, 16.941], [-10.01, 2.068, 17.02], [-6.056, 5.994, 17.15], [-1.927, 2.071, 17.271], [-5.927, 2.068, 17.263], [-2.002, 5.995, 17.304], [-3.986, 4.033, 18.307], [-3.985, 0.096, 18.31], [-0.023, 4.042, 18.368], [-0.023, 0.095, 18.375], [-7.872, 3.993, 18.35], [-7.871, 0.145, 18.346], [-9.853, 6.0, 19.33], [-9.866, 2.07, 19.398], [-5.736, 5.995, 19.551], [-5.66, 2.067, 19.644], [-2.223, 5.998, 19.652], [-2.253, 2.065, 19.641], [-7.858, 5.998, 20.575], [-7.841, 2.064, 20.571], [-11.844, 5.996, 20.618], [-11.87, 2.072, 20.571], [-9.866, 4.005, 21.762], [-9.868, 0.127, 21.756], [-5.964, 4.044, 21.803], [-5.961, 0.087, 21.801], [-1.945, 4.034, 21.832], [-1.944, 0.097, 21.832], [-3.934, 5.995, 22.749], [-3.962, 2.064, 22.76], [-11.702, 5.996, 22.995], [-11.815, 2.066, 22.922], [-7.998, 5.996, 22.927], [-7.92, 2.064, 22.921], [-2.011, 5.995, 24.142], [-2.03, 2.066, 24.136], [-5.882, 5.996, 24.085], [-5.891, 2.064, 24.079], [-3.978, 4.014, 25.178], [-3.977, 0.115, 25.177], [-0.104, 4.034, 25.244], [-0.102, 0.096, 25.243], [-7.847, 4.066, 25.143], [-7.847, 0.064, 25.143]]}}, {"contact_face": "(11-20)", "contact_strains_percent": [2.5, -5.6], "area_angstrom2": 92.7, "formula": "As31Ga54P29Si40Y31", "electron_barrier_eV": 0.79, "hole_barrier_eV": 1.02, "interface_energy_J_per_m2": -0.23, "rough_electron_barriers_at_the_semiconductors_upper_and_lower_faces_from_the_field_in_its_middle_eV": [1.21, 0.37], "k_mesh": [4, 2, 1], "largest_force_eV_per_angstrom": 0.043, "relaxation_settled": true, "thickest_mixed_layer_angstrom": 2.4, "contact_atoms": 71, "contact_atoms_over_3.6_angstrom_from_the_semiconductors": 51, "structure_from_the_learned_potential": {"lattice_angstrom": [[7.861, 0.0, 0.0], [0.0, 11.792, 0.0], [1.898, -3.817, 42.299]], "species": ["Si", "Si", "Si", "Si", "Si", "Si", "Si", "Si", "Si", "Si", "Y", "Y", "Y", "Y", "Y", "Y", "P", "P", "P", "P", "As", "P", "Ga", "Ga", "Ga", "Ga", "Ga", "Ga", "As", "As", "As", "As", "As", "As", "Ga", "Ga", "Ga", "Ga", "Ga", "Ga", "P", "P", "P", "P", "P", "P", "Ga", "Ga", "Ga", "Ga", "Ga", "Ga", "As", "As", "As", "As", "As", "As", "Ga", "Ga", "Ga", "Ga", "Ga", "Ga", "P", "P", "P", "P", "P", "P", "Ga", "Ga", "Ga", "Ga", "Ga", "Ga", "As", "As", "As", "As", "As", "As", "Ga", "Ga", "Ga", "Ga", "Ga", "Ga", "P", "P", "P", "P", "P", "P", "Ga", "Ga", "Ga", "Ga", "Ga", "Ga", "As", "As", "As", "As", "As", "As", "Ga", "Ga", "Ga", "Ga", "Ga", "Ga", "P", "P", "P", "P", "P", "P", "Ga", "Ga", "Ga", "Ga", "Y", "Ga", "Ga", "As", "As", "As", "As", "As", "As", "Y", "Y", "Y", "Y", "Y", "Y", "Si", "Si", "Si", "Si", "Si", "Si", "Si", "Si", "Si", "Si", "Y", "Y", "Y", "Y", "Y", "Y", "Si", "Si", "Si", "Si", "Si", "Si", "Si", "Si", "Si", "Si", "Y", "Y", "Y", "Y", "Y", "Y", "Si", "Si", "Si", "Si", "Si", "Si", "Si", "Si", "Si", "Si", "Y", "Y", "Y", "Y", "Y", "Y"], "cartesian_positions_angstrom": [[1.967, 5.888, -17.953], [5.896, 5.898, -16.314], [1.965, 9.913, -16.075], [1.966, 1.893, -16.08], [5.899, 1.724, -16.054], [5.896, 10.08, -16.028], [1.963, 4.177, -15.314], [1.965, 7.662, -15.248], [5.896, 3.888, -15.064], [5.895, 7.899, -15.048], [7.857, 5.894, -13.969], [3.936, 5.893, -13.969], [3.912, 1.986, -13.905], [0.019, 1.986, -13.902], [3.894, 9.795, -13.888], [0.036, 9.795, -13.887], [5.896, 11.79, -12.84], [1.966, 11.789, -12.821], [1.968, 7.843, -12.707], [5.898, 7.843, -12.674], [1.968, 3.937, -12.673], [5.899, 3.948, -12.64], [7.845, 11.793, -11.287], [3.945, 11.793, -11.287], [3.894, 7.852, -11.172], [0.045, 7.853, -11.174], [3.988, 3.932, -11.106], [7.812, 3.933, -11.106], [-0.003, 9.854, -9.798], [3.932, 9.854, -9.798], [3.937, 1.918, -9.77], [-0.008, 1.919, -9.771], [3.933, 5.909, -9.72], [-0.004, 5.91, -9.721], [1.965, 9.838, -8.324], [5.895, 9.833, -8.322], [1.964, 1.95, -8.312], [5.895, 1.943, -8.298], [1.964, 5.896, -8.268], [5.895, 5.908, -8.261], [5.895, -0.012, -6.971], [5.895, 3.918, -6.976], [5.895, 7.879, -6.97], [1.965, 11.786, -6.976], [1.965, 3.915, -6.977], [1.965, 7.876, -6.978], [0.0, 0.0, -5.61], [0.0, 3.931, -5.61], [0.0, 7.862, -5.61], [3.93, 11.792, -5.61], [3.93, 3.931, -5.61], [3.93, 7.862, -5.61], [0.0, 1.965, -4.171], [0.0, 5.896, -4.171], [0.0, 9.827, -4.171], [3.93, 1.965, -4.171], [3.93, 5.896, -4.171], [3.93, 9.827, -4.171], [5.896, 1.965, -2.731], [5.896, 5.896, -2.731], [5.896, 9.827, -2.731], [1.965, 1.965, -2.731], [1.965, 5.896, -2.731], [1.965, 9.827, -2.731], [5.896, 0.0, -1.39], [5.896, 3.931, -1.39], [5.896, 7.862, -1.39], [1.965, 11.792, -1.39], [1.965, 3.931, -1.39], [1.965, 7.862, -1.39], [0.0, 0.0, -0.048], [0.0, 3.931, -0.048], [0.0, 7.862, -0.048], [3.93, 11.792, -0.048], [3.93, 3.931, -0.048], [3.93, 7.862, -0.048], [0.0, 1.965, 1.39], [0.0, 5.896, 1.39], [0.0, 9.827, 1.39], [3.93, 1.965, 1.39], [3.93, 5.896, 1.39], [3.93, 9.827, 1.39], [5.896, 1.965, 2.83], [5.896, 5.896, 2.83], [5.896, 9.827, 2.83], [1.965, 1.965, 2.83], [1.965, 5.896, 2.83], [1.965, 9.827, 2.83], [5.896, 0.0, 4.172], [5.896, 3.931, 4.172], [5.896, 7.862, 4.172], [1.965, 11.792, 4.172], [1.965, 3.931, 4.172], [1.965, 7.862, 4.172], [0.0, 0.0, 5.513], [0.0, 3.931, 5.513], [0.0, 7.862, 5.513], [3.93, 11.792, 5.513], [3.93, 3.931, 5.513], [3.93, 7.862, 5.513], [0.026, 1.948, 6.968], [0.016, 5.915, 6.927], [-0.021, 9.822, 6.952], [3.929, 1.957, 6.953], [3.927, 5.906, 6.947], [3.9, 9.826, 6.96], [5.919, 5.955, 8.343], [5.897, 1.95, 8.376], [5.886, 9.844, 8.388], [1.958, 5.906, 8.391], [1.912, 9.851, 8.406], [1.996, 1.903, 8.44], [5.958, 3.974, 9.644], [1.944, 3.917, 9.723], [2.033, 11.746, 9.827], [1.963, 7.867, 9.806], [5.855, 0.026, 9.836], [5.882, 7.887, 9.806], [3.967, 4.377, 10.883], [3.93, 6.928, 10.973], [0.037, 11.745, 11.097], [7.851, 3.956, 11.112], [3.928, 10.137, 11.178], [-0.004, 7.822, 11.228], [4.835, 1.683, 11.653], [7.629, 1.968, 12.512], [7.813, 9.835, 12.584], [7.809, 5.819, 12.652], [3.887, 7.968, 13.236], [3.902, 3.974, 13.433], [3.916, 0.051, 13.554], [1.951, 2.001, 14.556], [1.999, 6.082, 14.641], [5.74, 6.064, 14.641], [5.762, 2.009, 14.721], [1.964, 9.895, 14.67], [5.798, 9.894, 14.676], [7.804, 7.95, 15.704], [7.816, 0.089, 15.708], [3.871, 7.996, 15.916], [3.84, 4.028, 15.908], [7.816, 2.214, 16.801], [3.832, 1.862, 16.888], [7.794, 5.889, 16.892], [3.869, 10.058, 17.017], [7.799, 9.921, 17.017], [3.863, 6.012, 17.135], [5.852, 7.969, 18.089], [1.88, 7.966, 18.092], [5.858, 0.091, 18.14], [1.871, 0.074, 18.153], [5.824, 4.036, 18.126], [1.898, 4.052, 18.141], [7.798, 2.059, 19.189], [3.858, 2.078, 19.238], [7.792, 6.156, 19.314], [3.865, 6.351, 19.507], [7.796, 9.712, 19.4], [3.866, 9.684, 19.409], [7.792, 4.061, 20.411], [3.864, 4.123, 20.384], [7.793, 0.064, 20.421], [3.866, 0.047, 20.394], [5.819, 2.076, 21.541], [1.908, 2.076, 21.543], [5.857, 5.955, 21.594], [1.87, 5.955, 21.594], [5.837, 9.974, 21.593], [1.893, 9.975, 21.594], [7.794, 7.967, 22.479], [3.863, 7.959, 22.422], [7.793, 0.26, 22.789], [3.864, 0.198, 22.752], [7.796, 3.882, 22.793], [3.865, 3.952, 22.749], [7.795, 9.897, 23.85], [3.865, 9.895, 23.846], [7.794, 6.035, 23.87], [3.864, 6.038, 23.848], [5.808, 7.973, 24.933], [1.921, 7.972, 24.932], [5.867, 0.043, 24.976], [1.86, 0.044, 24.976], [5.858, 4.104, 24.988], [1.871, 4.105, 24.989]]}, "structure_relaxed_in_r2scan": {"lattice_angstrom": [[7.861, 0.0, 0.0], [0.0, 11.792, 0.0], [1.903, -3.81, 42.198]], "species": ["Si", "Si", "Si", "Si", "Si", "Si", "Si", "Si", "Si", "Si", "Y", "Y", "Y", "Y", "Y", "Y", "P", "P", "P", "P", "As", "P", "Ga", "Ga", "Ga", "Ga", "Ga", "Ga", "As", "As", "As", "As", "As", "As", "Ga", "Ga", "Ga", "Ga", "Ga", "Ga", "P", "P", "P", "P", "P", "P", "Ga", "Ga", "Ga", "Ga", "Ga", "Ga", "As", "As", "As", "As", "As", "As", "Ga", "Ga", "Ga", "Ga", "Ga", "Ga", "P", "P", "P", "P", "P", "P", "Ga", "Ga", "Ga", "Ga", "Ga", "Ga", "As", "As", "As", "As", "As", "As", "Ga", "Ga", "Ga", "Ga", "Ga", "Ga", "P", "P", "P", "P", "P", "P", "Ga", "Ga", "Ga", "Ga", "Ga", "Ga", "As", "As", "As", "As", "As", "As", "Ga", "Ga", "Ga", "Ga", "Ga", "Ga", "P", "P", "P", "P", "P", "P", "Ga", "Ga", "Ga", "Ga", "Y", "Ga", "Ga", "As", "As", "As", "As", "As", "As", "Y", "Y", "Y", "Y", "Y", "Y", "Si", "Si", "Si", "Si", "Si", "Si", "Si", "Si", "Si", "Si", "Y", "Y", "Y", "Y", "Y", "Y", "Si", "Si", "Si", "Si", "Si", "Si", "Si", "Si", "Si", "Si", "Y", "Y", "Y", "Y", "Y", "Y", "Si", "Si", "Si", "Si", "Si", "Si", "Si", "Si", "Si", "Si", "Y", "Y", "Y", "Y", "Y", "Y"], "cartesian_positions_angstrom": [[1.968, 5.842, -18.03], [5.897, 5.887, -16.3], [1.966, 9.893, -16.0], [1.967, 2.054, -16.005], [5.897, 1.692, -15.947], [5.897, 10.097, -15.918], [1.967, 4.61, -15.501], [1.967, 7.599, -15.109], [5.897, 3.895, -15.003], [5.897, 7.873, -15.025], [7.798, 5.879, -13.937], [3.997, 5.879, -13.938], [3.92, 1.95, -13.84], [0.014, 1.95, -13.84], [3.914, 9.785, -13.828], [0.019, 9.786, -13.827], [5.896, 11.776, -12.739], [1.966, 11.766, -12.711], [1.967, 7.824, -12.78], [5.898, 7.851, -12.73], [1.966, 3.925, -12.721], [5.897, 3.898, -12.659], [7.852, 11.786, -11.22], [3.941, 11.786, -11.22], [3.905, 7.888, -11.248], [0.028, 7.887, -11.247], [3.929, 3.892, -11.157], [7.865, 3.892, -11.157], [0.009, 9.827, -9.762], [3.922, 9.827, -9.762], [3.932, 1.932, -9.73], [-0.001, 1.932, -9.73], [3.931, 5.913, -9.794], [0.0, 5.912, -9.793], [1.966, 9.83, -8.297], [5.896, 9.818, -8.312], [1.966, 1.955, -8.288], [5.896, 1.951, -8.288], [1.966, 5.901, -8.324], [5.896, 5.908, -8.324], [5.896, -0.014, -6.958], [5.896, 3.937, -6.973], [5.896, 7.859, -6.966], [1.965, 11.787, -6.95], [1.965, 3.937, -6.97], [1.965, 7.858, -6.967], [0.0, 0.0, -5.61], [0.0, 3.931, -5.61], [0.0, 7.862, -5.61], [3.93, 11.792, -5.61], [3.93, 3.931, -5.61], [3.93, 7.862, -5.61], [0.0, 1.965, -4.171], [0.0, 5.896, -4.171], [0.0, 9.827, -4.171], [3.93, 1.965, -4.171], [3.93, 5.896, -4.171], [3.93, 9.827, -4.171], [5.896, 1.965, -2.731], [5.896, 5.896, -2.731], [5.896, 9.827, -2.731], [1.965, 1.965, -2.731], [1.965, 5.896, -2.731], [1.965, 9.827, -2.731], [5.896, 0.0, -1.39], [5.896, 3.931, -1.39], [5.896, 7.862, -1.39], [1.965, 11.792, -1.39], [1.965, 3.931, -1.39], [1.965, 7.862, -1.39], [0.0, 0.0, -0.048], [0.0, 3.931, -0.048], [0.0, 7.862, -0.048], [3.93, 11.792, -0.048], [3.93, 3.931, -0.048], [3.93, 7.862, -0.048], [0.0, 1.965, 1.39], [0.0, 5.896, 1.39], [0.0, 9.827, 1.39], [3.93, 1.965, 1.39], [3.93, 5.896, 1.39], [3.93, 9.827, 1.39], [5.896, 1.965, 2.83], [5.896, 5.896, 2.83], [5.896, 9.827, 2.83], [1.965, 1.965, 2.83], [1.965, 5.896, 2.83], [1.965, 9.827, 2.83], [5.896, 0.0, 4.172], [5.896, 3.931, 4.172], [5.896, 7.862, 4.172], [1.965, 11.792, 4.172], [1.965, 3.931, 4.172], [1.965, 7.862, 4.172], [0.0, 0.0, 5.513], [0.0, 3.931, 5.513], [0.0, 7.862, 5.513], [3.93, 11.792, 5.513], [3.93, 3.931, 5.513], [3.93, 7.862, 5.513], [0.029, 1.95, 6.974], [0.009, 5.914, 6.917], [-0.01, 9.823, 6.949], [3.932, 1.96, 6.95], [3.915, 5.905, 6.947], [3.909, 9.827, 6.96], [5.915, 5.95, 8.344], [5.895, 1.954, 8.392], [5.894, 9.849, 8.396], [1.937, 5.899, 8.396], [1.926, 9.863, 8.418], [2.005, 1.913, 8.45], [5.943, 3.984, 9.652], [1.939, 3.922, 9.727], [2.05, 11.762, 9.84], [1.958, 7.873, 9.788], [5.869, 0.009, 9.818], [5.88, 7.885, 9.789], [3.956, 4.446, 10.866], [3.92, 6.961, 10.959], [0.034, 11.76, 11.092], [7.842, 3.963, 11.114], [3.959, 10.164, 11.214], [-0.008, 7.836, 11.207], [4.776, 1.722, 11.695], [7.63, 1.984, 12.518], [7.794, 9.835, 12.559], [7.822, 5.845, 12.618], [3.882, 7.958, 13.287], [3.897, 3.972, 13.401], [3.911, 0.034, 13.604], [1.965, 2.012, 14.603], [1.994, 6.04, 14.63], [5.756, 6.024, 14.624], [5.771, 2.018, 14.748], [1.94, 9.906, 14.668], [5.821, 9.907, 14.685], [7.808, 7.948, 15.766], [7.817, 0.094, 15.717], [3.877, 8.009, 15.901], [3.858, 4.025, 15.868], [7.818, 2.224, 16.828], [3.841, 1.883, 16.904], [7.803, 5.867, 16.887], [3.872, 10.064, 17.017], [7.807, 9.931, 16.993], [3.874, 6.018, 17.086], [5.851, 7.963, 18.049], [1.896, 7.962, 18.05], [5.861, 0.087, 18.147], [1.881, 0.081, 18.149], [5.807, 4.043, 18.117], [1.93, 4.051, 18.12], [7.805, 2.069, 19.182], [3.866, 2.068, 19.245], [7.8, 6.175, 19.303], [3.869, 6.33, 19.453], [7.804, 9.709, 19.374], [3.872, 9.646, 19.402], [7.802, 4.073, 20.386], [3.868, 4.131, 20.349], [7.801, 0.053, 20.379], [3.868, 0.023, 20.356], [5.808, 2.065, 21.534], [1.931, 2.066, 21.537], [5.855, 5.951, 21.587], [1.885, 5.952, 21.589], [5.842, 9.962, 21.586], [1.898, 9.96, 21.588], [7.8, 7.948, 22.519], [3.87, 7.954, 22.504], [7.8, 0.225, 22.718], [3.87, 0.124, 22.705], [7.8, 3.894, 22.741], [3.871, 3.988, 22.695], [7.8, 9.889, 23.86], [3.87, 9.893, 23.857], [7.799, 6.013, 23.892], [3.87, 6.013, 23.854], [5.804, 7.968, 24.935], [1.936, 7.968, 24.936], [5.891, 0.058, 24.917], [1.849, 0.058, 24.917], [5.84, 4.062, 24.952], [1.9, 4.062, 24.952]]}}, {"contact_face": "(11-21)", "contact_strains_percent": [4.4, -3.3], "area_angstrom2": 61.8, "formula": "As20Ga36P22Si24Y19", "electron_barrier_eV": 0.82, "hole_barrier_eV": 0.98, "interface_energy_J_per_m2": 0.06, "rough_electron_barriers_at_the_semiconductors_upper_and_lower_faces_from_the_field_in_its_middle_eV": [1.0, 0.65], "k_mesh": [4, 4, 1], "largest_force_eV_per_angstrom": 0.077, "relaxation_settled": true, "thickest_mixed_layer_angstrom": 2.2, "contact_atoms": 43, "contact_atoms_over_3.6_angstrom_from_the_semiconductors": 22, "structure_from_the_learned_potential": {"lattice_angstrom": [[7.861, 0.0, 0.0], [0.0, 7.861, 0.0], [-2.244, 2.461, 41.849]], "species": ["Si", "Si", "Y", "Y", "Y", "Si", "Si", "Si", "P", "Y", "P", "P", "Y", "P", "Y", "Y", "Ga", "Ga", "Ga", "Ga", "As", "As", "As", "As", "Ga", "Ga", "Ga", "Ga", "P", "P", "P", "P", "Ga", "Ga", "Ga", "Ga", "As", "As", "As", "As", "Ga", "Ga", "Ga", "Ga", "P", "P", "P", "P", "Ga", "Ga", "Ga", "Ga", "As", "As", "As", "As", "Ga", "Ga", "Ga", "Ga", "P", "P", "P", "P", "Ga", "Ga", "Ga", "Ga", "As", "As", "As", "As", "Ga", "Ga", "Ga", "Ga", "P", "P", "P", "P", "Ga", "Ga", "Ga", "Ga", "As", "As", "As", "As", "Si", "Si", "Y", "P", "Y", "Y", "P", "Si", "Si", "Si", "Si", "Y", "Y", "Y", "Si", "Si", "Si", "Si", "Si", "Y", "Y", "Y", "Si", "Si", "Si", "Si", "Si", "Y", "Y", "Y", "Si", "Si", "Si"], "cartesian_positions_angstrom": [[6.181, 1.777, -16.879], [1.02, 6.722, -16.73], [5.948, 6.668, -16.447], [0.569, 3.831, -16.354], [3.294, 1.057, -16.419], [0.366, 0.974, -16.042], [3.095, 5.817, -16.119], [3.793, 3.677, -15.078], [5.966, 4.339, -15.014], [6.683, 1.883, -13.79], [4.641, 0.012, -13.645], [0.811, 3.882, -13.061], [2.798, 5.826, -13.145], [0.825, 7.859, -12.911], [6.745, 5.909, -12.882], [2.754, 1.992, -12.769], [4.71, 3.972, -11.465], [4.947, 0.023, -11.147], [7.319, 3.776, -11.016], [7.517, 0.03, -10.857], [3.977, 5.904, -9.96], [4.012, 2.014, -9.954], [-0.007, 5.799, -9.672], [0.024, 1.975, -9.55], [2.06, 5.889, -8.362], [5.842, 5.882, -8.304], [2.103, 1.972, -8.3], [5.848, 1.976, -8.24], [5.866, -0.013, -6.96], [5.861, 3.941, -6.943], [1.996, 7.851, -6.995], [2.007, 3.94, -6.983], [0.0, 0.0, -5.61], [7.861, 3.931, -5.61], [3.93, 7.862, -5.61], [3.93, 3.931, -5.61], [0.0, 1.965, -4.171], [0.0, 5.896, -4.171], [3.93, 1.965, -4.171], [3.93, 5.896, -4.171], [5.896, 1.965, -2.731], [5.896, 5.896, -2.731], [1.965, 1.965, -2.731], [1.965, 5.896, -2.731], [5.896, 0.0, -1.39], [5.896, 3.931, -1.39], [1.965, 7.862, -1.39], [1.965, 3.931, -1.39], [0.0, 0.0, -0.048], [7.861, 3.931, -0.048], [3.93, 7.862, -0.048], [3.93, 3.931, -0.048], [0.0, 1.965, 1.39], [0.0, 5.896, 1.39], [3.93, 1.965, 1.39], [3.93, 5.896, 1.39], [5.896, 1.965, 2.83], [5.896, 5.896, 2.83], [1.965, 1.965, 2.83], [1.965, 5.896, 2.83], [5.896, 0.0, 4.172], [5.896, 3.931, 4.172], [1.965, 7.862, 4.172], [1.965, 3.931, 4.172], [0.0, 0.0, 5.513], [7.861, 3.931, 5.513], [3.93, 7.862, 5.513], [3.93, 3.931, 5.513], [0.01, 1.96, 6.947], [-0.001, 5.906, 6.941], [3.927, 1.967, 6.979], [3.918, 5.886, 6.948], [5.891, 5.892, 8.358], [1.954, 5.909, 8.381], [5.921, 1.954, 8.388], [1.947, 1.968, 8.415], [5.956, 3.938, 9.717], [5.871, 7.835, 9.721], [1.92, 3.963, 9.749], [1.961, 7.847, 9.765], [3.954, 4.037, 10.946], [7.823, 7.697, 11.052], [3.94, 0.058, 11.12], [7.853, 3.948, 11.195], [7.714, 1.785, 12.482], [4.037, 2.176, 12.48], [3.904, 5.905, 12.482], [0.076, 5.895, 12.807], [1.972, 1.963, 13.581], [5.768, 5.672, 13.981], [5.728, 2.773, 14.797], [2.797, 0.216, 14.859], [2.549, 5.252, 14.919], [0.068, 0.121, 15.045], [0.758, 3.145, 15.058], [4.996, 7.666, 15.238], [0.535, 5.822, 16.973], [3.822, 3.268, 17.203], [5.857, 1.069, 17.214], [2.99, 0.378, 17.574], [5.533, 5.716, 17.526], [0.493, 2.925, 17.724], [7.864, 7.868, 18.021], [2.612, 5.199, 17.946], [5.847, 3.275, 19.155], [1.316, 0.818, 19.943], [3.45, 6.485, 19.832], [0.516, 5.761, 20.089], [5.892, 0.507, 20.202], [3.126, 3.291, 20.182], [5.415, 5.32, 20.52], [0.082, 2.788, 20.611], [3.587, 0.988, 21.972], [6.76, 6.235, 22.517], [0.996, 4.088, 22.492], [5.947, 3.36, 22.76], [3.45, 6.014, 22.715], [0.757, 0.832, 22.816], [3.008, 2.985, 23.148], [5.559, 0.358, 23.209], [1.006, 6.24, 24.33]]}, "structure_relaxed_in_r2scan": {"lattice_angstrom": [[7.861, 0.0, 0.0], [0.0, 7.861, 0.0], [-2.022, 2.544, 41.898]], "species": ["Si", "Si", "Y", "Y", "Y", "Si", "Si", "Si", "P", "Y", "P", "P", "Y", "P", "Y", "Y", "Ga", "Ga", "Ga", "Ga", "As", "As", "As", "As", "Ga", "Ga", "Ga", "Ga", "P", "P", "P", "P", "Ga", "Ga", "Ga", "Ga", "As", "As", "As", "As", "Ga", "Ga", "Ga", "Ga", "P", "P", "P", "P", "Ga", "Ga", "Ga", "Ga", "As", "As", "As", "As", "Ga", "Ga", "Ga", "Ga", "P", "P", "P", "P", "Ga", "Ga", "Ga", "Ga", "As", "As", "As", "As", "Ga", "Ga", "Ga", "Ga", "P", "P", "P", "P", "Ga", "Ga", "Ga", "Ga", "As", "As", "As", "As", "Si", "Si", "Y", "P", "Y", "Y", "P", "Si", "Si", "Si", "Si", "Y", "Y", "Y", "Si", "Si", "Si", "Si", "Si", "Y", "Y", "Y", "Si", "Si", "Si", "Si", "Si", "Y", "Y", "Y", "Si", "Si", "Si"], "cartesian_positions_angstrom": [[6.016, 1.764, -16.885], [0.909, 6.67, -16.626], [5.879, 6.635, -16.56], [0.439, 3.812, -16.413], [3.16, 0.979, -16.467], [0.212, 0.954, -16.089], [3.032, 5.772, -16.229], [3.676, 3.591, -15.254], [5.811, 4.309, -15.038], [6.664, 1.911, -13.785], [4.578, 0.055, -13.576], [0.758, 3.897, -13.079], [2.732, 5.834, -13.349], [0.769, 7.866, -12.953], [6.696, 5.924, -13.02], [2.69, 2.002, -12.788], [4.616, 4.013, -11.463], [4.894, 0.009, -11.131], [7.271, 3.838, -11.034], [7.464, 0.036, -10.891], [4.026, 5.89, -9.875], [4.017, 2.031, -9.929], [0.005, 5.829, -9.675], [0.016, 2.001, -9.602], [2.062, 5.887, -8.368], [5.884, 5.89, -8.269], [2.086, 1.974, -8.327], [5.87, 1.983, -8.246], [5.882, 0.0, -6.941], [5.875, 3.94, -6.925], [1.992, 7.854, -6.996], [2.004, 3.938, -6.978], [0.0, 0.0, -5.61], [7.861, 3.931, -5.61], [3.93, 7.862, -5.61], [3.93, 3.931, -5.61], [0.0, 1.965, -4.171], [0.0, 5.896, -4.171], [3.93, 1.965, -4.171], [3.93, 5.896, -4.171], [5.896, 1.965, -2.731], [5.896, 5.896, -2.731], [1.965, 1.965, -2.731], [1.965, 5.896, -2.731], [5.896, 0.0, -1.39], [5.896, 3.931, -1.39], [1.965, 7.862, -1.39], [1.965, 3.931, -1.39], [0.0, 0.0, -0.048], [7.861, 3.931, -0.048], [3.93, 7.862, -0.048], [3.93, 3.931, -0.048], [0.0, 1.965, 1.39], [0.0, 5.896, 1.39], [3.93, 1.965, 1.39], [3.93, 5.896, 1.39], [5.896, 1.965, 2.83], [5.896, 5.896, 2.83], [1.965, 1.965, 2.83], [1.965, 5.896, 2.83], [5.896, 0.0, 4.172], [5.896, 3.931, 4.172], [1.965, 7.862, 4.172], [1.965, 3.931, 4.172], [0.0, 0.0, 5.513], [7.861, 3.931, 5.513], [3.93, 7.862, 5.513], [3.93, 3.931, 5.513], [0.008, 1.962, 6.951], [-0.012, 5.907, 6.948], [3.926, 1.968, 6.978], [3.911, 5.888, 6.947], [5.875, 5.896, 8.382], [1.948, 5.913, 8.397], [5.917, 1.953, 8.405], [1.948, 1.966, 8.433], [5.94, 3.938, 9.729], [5.857, 7.841, 9.74], [1.917, 3.964, 9.754], [1.963, 7.849, 9.777], [3.941, 4.022, 10.977], [7.819, 7.712, 11.072], [3.929, 0.066, 11.161], [7.844, 3.936, 11.2], [7.644, 1.805, 12.49], [3.976, 2.175, 12.534], [3.918, 5.899, 12.507], [0.085, 5.881, 12.784], [1.89, 1.961, 13.63], [5.785, 5.585, 14.014], [5.65, 2.707, 14.93], [2.76, 0.216, 14.88], [2.483, 5.276, 14.916], [0.036, 0.058, 15.032], [0.636, 3.178, 15.051], [4.975, 7.622, 15.134], [0.55, 5.849, 17.054], [3.412, 3.273, 16.942], [5.935, 0.718, 17.128], [3.021, 0.403, 17.603], [5.532, 5.642, 17.488], [0.449, 2.944, 17.751], [7.971, 7.907, 18.075], [2.639, 5.249, 17.971], [5.38, 2.755, 18.21], [1.383, 0.885, 19.99], [3.593, 6.435, 19.821], [0.625, 5.831, 20.122], [5.949, 0.533, 20.2], [3.198, 3.326, 20.178], [5.578, 5.216, 20.461], [0.102, 2.878, 20.598], [3.729, 1.096, 22.03], [6.7, 6.324, 22.433], [1.103, 4.062, 22.466], [6.038, 3.416, 22.826], [3.61, 6.076, 22.694], [0.838, 0.909, 22.814], [3.1, 3.069, 23.171], [5.698, 0.462, 23.25], [1.032, 6.191, 24.191]]}}], "notes_on_the_results": {"notes": ["in cells 1, 2 and 3 the two interfaces together are rich in the semiconductor's anions, as the search could choose among a face's endings and add atoms; a real contact with fewer to draw on could have another barrier", "in all of its cells the two crystals have mixed, so the interface isn't abrupt: the barrier there is that of the mixed layer found, and not of the contact's own crystal and face, and the interface energy includes the heat of that reaction, as far as this thin cell and short search let it go", "the search could add or remove atoms at the chemical potentials given, as if from a reservoir, and the interface energy includes what that gained; had the two crystals been their only source, with pure elements left over or the alloy's proportions shifted, the same cells would give 0.75 J/m², or less if those elements reacted in turn", "along (001) this ordered alloy is a stack of pure planes, and the search tried only three of each face's four endings, so which parent compound's layer meets the contact, and a surplus of up to a plane, may come from that limit or from only a slight preference"]}, "run_times": ["structure search with the learned potential PET-MAD, 3 runs (121 to 186 atoms): 478 to 881 s each on 16 vCPUs (AMD EPYC).", "r²SCAN relaxation in our DFT code, 3 runs (121 to 186 atoms): 306 to 626 s each on 16 vCPUs (AMD EPYC, Intel Xeon).", "r²SCAN single point in our DFT code (186 atoms): 422 s on 60 vCPUs (AMD EPYC).", "r²SCAN single point in our DFT code (185 atoms): 111 s on 60 vCPUs (AMD EPYC).", "r²SCAN single point in our DFT code (121 atoms): 129 s on 16 vCPUs (AMD EPYC)."]}